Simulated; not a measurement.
{"material": "Hf2Ni2Sn", "space_group": "P4/mbm (127)", "method": "Plane-wave PAW DFT in our DFT code, on a perfect, fully ordered crystal, which may really be disordered, or stable only at another pressure or temperature. The main method, r²SCAN, relaxed it at 0 K within its space group, and searched its primitive cell for a lower electronic or magnetic state. Its Fermi surface is in r²SCAN, PBEsol, LAK (the meta-GGA of Lebeda, Aschebrock and Kümmel), HSE06 and r²SCAN with spin–orbit coupling, all from that structure and any moments, with no further search. Spin–orbit coupling is left out unless it's named. The interpolated bands were cut into sheets at a row of energies, for a thermal mean at 295 K, and Chambers's formula was summed over the electrons' semiclassical orbits on them, without magnetic breakdown. Except in any section on phonons, the scattering isn't calculated. Every state is assumed to have either the same mean free path λ or the same relaxation time, whose size then cancels from the weak-field Hall coefficient.", "definitions": "The Hall tensor R is that of E = (R B) × J, and is negative for electrons. Its mean is a third of its trace. The Hall density is 1/|eR|, from that mean, and counts the carriers only for a single round pocket. ρλ is the resistivity times an equal path, and its mean is that of the mean conductivity. The Hall mobility is the size of the mean R over the mean resistivity, so in an anisotropic metal it mixes directions. It's left out where the anisotropy is extreme, or puts it above the mobility for every choice of axes. The ballistic conductance is per area of the named plane. x lies along a, y in the plane of a and b, and z at right angles to both.", "tests": "Our tests, as shares of a Hall tensor's largest component (or of 0.5e-10 m³/C, if that is more), for assumed scattering: in the main method, finer meshes and sheets moved about 4,000 metals' tensors at 0 K by a median 0.3%, about one in 100 by over 10%, and the worst by 56%. Our own sum over the triangles stands in for the orbits where the usual sheets failed, where ρλ differs over tenfold between directions, or where the tensors at 0 and 295 K lie very far apart. In PBEsol, VASP with BoltzTraP2 repeated 131 cells of up to 8 atoms within a median 2.5% for equal paths and 5% for equal times, though a tenth were over about 20% off, and the worst 73%. The finer settings moved the mean transverse magnetoresistance at 100 T nm by a median 0.3% of itself and up to 20%, where it's over 0.001%. HSE06's k-mesh is twice as coarse as the others', and neither it nor the phonons' meshes were tested.", "lab_check": "Our Hall coefficients missed their lab check, which was fixed beforehand for equal paths. In 15 nonmagnetic compounds at room temperature, two of them silicides and none an aluminide, the main method's differed from the measured ones by a median 59%, with one sign wrong, and 5 of 14 elements' signs were wrong too. For equal times the compounds' differed by 57%, with no sign wrong. With the phonons' own scattering they differed by 39%, with no sign wrong, in the 14 that gave a value. Most of the measurements are of films or were read off figures, and three doubtful ones were left out. Other studies of three of our worst misses, which we looked for only afterwards, differ from those used by up to tenfold and lie nearer to ours, so these figures may overstate our errors up to twofold.", "series": ["Crystals in P4/mbm with 4 Ni, 2 Sn and 4 X in the primitive cell: Hall coefficients"], "doubts": ["Some of these results are doubtful; see the notes after them."], "with_the_phonons'_scattering": "Its phonons weren't calculated, so its stability is unchecked too.", "Hall_coefficient_at_295_K_for_assumed_scattering_1e-10_m3_C": {"r²SCAN": {"equal_mean_free_paths": {"field along a": 0.409, "field along c": 10.5, "mean": 3.76}, "equal_relaxation_times": {"field along a": 1.28, "field along c": 3.92, "mean": 2.16}}, "PBEsol": {"equal_mean_free_paths": {"field along a": 0.278, "field along c": 8.12, "mean": 2.89}, "equal_relaxation_times": {"field along a": 1.25, "field along c": 1.83, "mean": 1.44}}, "LAK": {"equal_mean_free_paths": {"field along a": 0.657, "field along c": 13.4, "mean": 4.89}, "equal_relaxation_times": {"field along a": 1.78, "field along c": 7.78, "mean": 3.78}}, "HSE06": {"equal_mean_free_paths": {"field along a": 1.47, "field along c": 20.7, "mean": 7.87}, "equal_relaxation_times": {"field along a": 2.52, "field along c": 14.4, "mean": 6.47}}, "r²SCAN with spin–orbit coupling": {"equal_mean_free_paths": {"field along a": 0.186, "field along c": 10.6, "mean": 3.67}, "equal_relaxation_times": {"field along a": 1.06, "field along c": 3.47, "mean": 1.86}}}, "its_mean_for_equal_paths": {"sign": "All 5 methods with a value have it positive, though they share that assumption.", "range_across_methods_1e-10_m3_C": 4.98, "as_percent_of_their_mean_size": 110.0}, "from_that_mean": {"r²SCAN": {"sign": "as of holes", "Hall_density_1e22_per_cm3": 1.66, "Hall_density_per_atom": 0.277, "Hall_mobility_for_each_nm_of_path_cm2_V_s": 2.21}, "PBEsol": {"sign": "as of holes", "Hall_density_1e22_per_cm3": 2.16, "Hall_density_per_atom": 0.36, "Hall_mobility_for_each_nm_of_path_cm2_V_s": 1.72}, "LAK": {"sign": "as of holes", "Hall_density_1e22_per_cm3": 1.27, "Hall_density_per_atom": 0.212, "Hall_mobility_for_each_nm_of_path_cm2_V_s": 2.82}, "HSE06": {"sign": "as of holes", "Hall_density_1e22_per_cm3": 0.793, "Hall_density_per_atom": 0.132, "Hall_mobility_for_each_nm_of_path_cm2_V_s": 4.38}, "r²SCAN with spin–orbit coupling": {"sign": "as of holes", "Hall_density_1e22_per_cm3": 1.7, "Hall_density_per_atom": 0.283, "Hall_mobility_for_each_nm_of_path_cm2_V_s": 2.13}}, "by_band_in_r²SCAN_for_equal_paths": {"about": "The bands near the Fermi level, upwards in energy, but for those with next to no part. Two that a screw axis sticks together on a face of the zone count as one.", "bands": [{"percent_of_the_conductivity": 8.7, "part_of_the_mean_Hall_coefficient_1e-10_m3_C": 3.25}, {"percent_of_the_conductivity": 51.0, "part_of_the_mean_Hall_coefficient_1e-10_m3_C": 2.41}, {"percent_of_the_conductivity": 37.5, "part_of_the_mean_Hall_coefficient_1e-10_m3_C": -0.196}, {"percent_of_the_conductivity": 2.8, "part_of_the_mean_Hall_coefficient_1e-10_m3_C": -1.7}]}, "magnetoresistance": {"about": "The rise of the resistivity in a field, in % and to no finer than 0.001, for equal paths. It depends only on the field times the path. A mean is over fields and currents along x, y and z. These values have no lab check.", "transverse_mean": {"r²SCAN": {"100 T nm": 1.3, "1000 T nm": 36.0}, "PBEsol": {"100 T nm": 1.2, "1000 T nm": 38.0}, "LAK": {"100 T nm": 1.3, "1000 T nm": 34.0}, "HSE06": {"100 T nm": 1.2, "1000 T nm": 30.0}, "r²SCAN with spin–orbit coupling": {"100 T nm": 1.3, "1000 T nm": 40.0}}, "longitudinal_mean": {"r²SCAN": {"100 T nm": 0.86, "1000 T nm": 19.0}, "PBEsol": {"100 T nm": 0.79, "1000 T nm": 20.0}, "LAK": {"100 T nm": 0.97, "1000 T nm": 20.0}, "HSE06": {"100 T nm": 0.88, "1000 T nm": 18.0}, "r²SCAN with spin–orbit coupling": {"100 T nm": 0.73, "1000 T nm": 16.0}}, "in_r²SCAN_at_100_T_nm": {"field along x": {"current along x": 1.2, "current along y": 2.5, "current along z": 0.58}, "field along y": {"current along x": 2.5, "current along y": 1.2, "current along z": 0.58}, "field along z": {"current along x": 0.8, "current along y": 0.8, "current along z": 0.095}}}, "Fermi_surface": {"r²SCAN": {"rho_lambda_1e-16_ohm_m2": {"along a": 39.1, "along c": 8.01, "mean": 17.0}, "mean_speed_1e5_m_s": 5.3, "ballistic_conductance_1e15_S_m2": {"(001)": 0.701, "(100)": 0.257, "(110)": 0.247, "(101)": 0.648, "(111)": 0.607}}, "PBEsol": {"rho_lambda_1e-16_ohm_m2": {"along a": 35.6, "along c": 8.15, "mean": 16.8}, "mean_speed_1e5_m_s": 4.87, "ballistic_conductance_1e15_S_m2": {"(001)": 0.7, "(100)": 0.277, "(110)": 0.266, "(101)": 0.647, "(111)": 0.607}}, "LAK": {"rho_lambda_1e-16_ohm_m2": {"along a": 42.5, "along c": 7.96, "mean": 17.4}, "mean_speed_1e5_m_s": 5.53, "ballistic_conductance_1e15_S_m2": {"(001)": 0.698, "(100)": 0.239, "(110)": 0.232, "(101)": 0.644, "(111)": 0.602}}, "HSE06": {"rho_lambda_1e-16_ohm_m2": {"along a": 47.7, "along c": 7.99, "mean": 18.0}, "mean_speed_1e5_m_s": 6.56, "ballistic_conductance_1e15_S_m2": {"(001)": 0.687, "(100)": 0.219, "(110)": 0.213, "(101)": 0.633, "(111)": 0.592}}, "r²SCAN with spin–orbit coupling": {"rho_lambda_1e-16_ohm_m2": {"along a": 40.8, "along c": 8.0, "mean": 17.2}, "mean_speed_1e5_m_s": 5.21, "ballistic_conductance_1e15_S_m2": {"(001)": 0.698, "(100)": 0.246, "(110)": 0.239, "(101)": 0.645, "(111)": 0.604}}}, "at_0_K": {"Hall_coefficient_1e-10_m3_C": {"r²SCAN": {"equal_mean_free_paths": {"field along a": 0.392, "field along c": 10.6, "mean": 3.81}, "equal_relaxation_times": {"field along a": 1.23, "field along c": 4.0, "mean": 2.16}}}, "largest_change_of_a_component_with_finer_meshes_and_sheets_in_r²SCAN": {"equal_mean_free_paths": {"1e-10_m3_C": 0.031, "percent_of_the_largest_component": 0.3}, "equal_relaxation_times": {"1e-10_m3_C": 0.018, "percent_of_the_largest_component": 0.4}}}, "copper_calculated_likewise": {"Hall_coefficient_at_295_K_1e-10_m3_C": {"with_the_phonons'_scattering": {"r²SCAN": -0.399, "PBEsol": -0.389, "RPBE": -0.477}, "equal_mean_free_paths": {"r²SCAN": -0.357, "PBEsol": -0.358, "LAK": -0.35, "HSE06": -0.375}, "equal_relaxation_times": {"r²SCAN": -0.452, "PBEsol": -0.453, "LAK": -0.444, "HSE06": -0.472}}, "transverse_magnetoresistance_at_100_T_nm_percent": {"r²SCAN": 0.027, "PBEsol": 0.027, "LAK": 0.027, "HSE06": 0.028}}, "structure_in_r²SCAN": {"conventional_cell": {"lengths_A": [7.0242, 7.0242, 3.3774], "angles_deg": [90.0, 90.0, 90.0]}, "primitive_vectors_A": [[7.0242, 0.0, 0.0], [0.0, 7.0242, 0.0], [0.0, 0.0, 3.3774]], "fractional_sites": [["Hf", 0.166, 0.666, 0.0], ["Hf", 0.834, 0.334, 0.0], ["Hf", 0.334, 0.166, 0.0], ["Hf", 0.666, 0.834, 0.0], ["Ni", 0.3741, 0.8741, 0.5], ["Ni", 0.6259, 0.1259, 0.5], ["Ni", 0.1259, 0.3741, 0.5], ["Ni", 0.8741, 0.6259, 0.5], ["Sn", 0.0, 0.0, 0.5], ["Sn", 0.5, 0.5, 0.5]]}, "notes_on_the_results": {"doubts": ["In HSE06 the program warned of a possible lower state, with a gap or unpaired spins, though true metals can get that warning too. None was searched for.", "In r²SCAN its ρλ differs 4.9-fold between directions, so a polycrystal's Hall coefficient can lie far from this mean."]}, "run_times": ["r²SCAN relaxation of the crystal, with a search for lower electronic states, in our DFT code (10 atoms): 123 s on 32 vCPUs (AMD EPYC).", "r²SCAN Fermi sheets at 295 K, with their orbits in a magnetic field, in our DFT code (10 atoms): 202 s on 16 vCPUs (Intel Xeon).", "r²SCAN Fermi sheets at 0 K, with their orbits in a magnetic field, in our DFT code, 2 runs (10 atoms): 85 to 103 s each on 16 vCPUs (Intel Xeon).", "PBEsol Fermi sheets at 295 K, with their orbits in a magnetic field, in our DFT code (10 atoms): 129 s on 16 vCPUs (AMD EPYC 9755).", "LAK Fermi sheets at 295 K, with their orbits in a magnetic field, in our DFT code (10 atoms): 109 s on 16 vCPUs (AMD EPYC).", "HSE06 Fermi sheets at 295 K, with their orbits in a magnetic field, in our DFT code (10 atoms): 158 s on 16 vCPUs (AMD EPYC).", "r²SCAN with spin–orbit coupling Fermi sheets at 295 K, with their orbits in a magnetic field, in our DFT code (10 atoms): 293 s on 16 vCPUs (Intel Xeon)."]}